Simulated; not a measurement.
{"formula": "EuBiV2O8", "space_group": "I-4m2", "property": "relaxed structure and formation energy", "method": {"name": "r²SCAN", "program": "dft", "known_error": "On oxides and halides in our tests, it missed measured formation enthalpies by 0.07 eV per atom and volumes by 1% on average. Its competing phases and elements may have used any of our builds. Put on one zero, their energies agreed within 0.13 meV per atom in nine of ten, but about one magnetic run in fifty ended in another state."}, "notes": ["A learned potential took the relaxation's first steps, and DFT finished it. No distortion of lower symmetry was looked for, except any that an order of spins or orbitals brings, so the crystal may be unstable against one.", "The values with spin–orbit coupling rest on a further run, with no atom moved and the spins started along c. All the others leave it out. In our tests on four compounds of Pb, formation energies lay 0.12 eV per atom below measured enthalpies on average without the coupling, and 0.03 below with it.", "The hull is built from a list of measured and predicted phases of these elements, in the same method. Most of those were relaxed by a learned potential and then loosely by DFT, which in a few left the potential's cell as it was.", "In our tests the cohesive energies of 22 transition metals missed by 0.4 eV per atom on average, and a compound carries its elements' errors in proportion.", "Without spin–orbit coupling, which lowers free atoms of Tl, Pb, Bi and Po, the cohesive energy is too high.", "A label such as V1 counts that element's sites, in the structure's order.", "Our list of phases has no other structure of this formula, so none was compared.", "The relaxed crystal is itself among the listed phases, one from the Materials Project.", "r²SCAN puts Eu's filled 4f levels too high, which narrows the gap of a compound of divalent Eu or closes it, and its volume can be 5% too small. It also binds trivalent Eu too weakly, by about 0.6 eV for each Eu atom beyond its usual error, in our test against measurement.", "Its gap is called direct or indirect in the zone of the magnetic cell, which is twice as large as the crystal's primitive cell and folds its bands.", "Beside the open 4f shell of trivalent Ce, Eu or Yb, the gap in r²SCAN usually opens at the 4f levels, and was 4 to 8 times too narrow in our tests on five oxides.", "r²SCAN can choose the wrong magnetic order, or give one to a crystal that really has none."], "caution": "Some of these results are doubtful; see the notes after them.", "values": {"formation_energy_eV_per_atom": -2.546, "energy_above_hull_meV_per_atom": 2, "cohesive_energy_eV_per_atom": 5.59, "band_gap_eV": 0.42, "gap_is_direct": true, "least_direct_gap_eV": 0.42, "density_g_per_cm3": 5.78, "volume_Å3_per_atom": 14.15, "magnetic_order": "antiferromagnetic", "kind_of_order_is_decided_in_this_method": false, "net_moment_μB_per_formula_unit": 0.0, "formation_energy_with_spin_orbit_eV_per_atom": -2.504, "band_gap_with_spin_orbit_eV": 0.42, "dimensions_of_bonding": 3, "is_polar": false, "nearest_neighbours_Å": {"V–O": 1.71, "Eu–O": 2.38, "Bi–O": 2.39}, "neighbours": {"Eu": "8 O (4 at 2.38 and 4 at 2.48 Å) [distorted EuO₈ triangular dodecahedron]", "Bi": "8 O (4 at 2.39 and 4 at 2.49 Å) [distorted BiO₈ triangular dodecahedron]", "V1": "4 O at 1.71 Å [VO₄ tetrahedron, angles 100 to 114°]", "V2": "4 O at 1.71 Å [VO₄ tetrahedron, angles 101 to 114°]", "O1": "1 V at 1.71 Å, 1 Bi at 2.39 Å and 1 Eu at 2.48 Å", "O2": "1 V at 1.71 Å, 1 Eu at 2.38 Å and 1 Bi at 2.49 Å"}, "shortest_distances_of_other_pairs_Å": {"Eu–V": 3.2, "Bi–V": 3.2, "Eu–Bi": 3.98, "V–V": 3.98}, "lowest_mixture_of_other_formulas": [{"formula": "BiVO4", "space_group": "I4_1/a", "share_of_atoms": 0.5, "formation_energy_eV_per_atom": -2.116, "structure_is_from": "the Materials Project"}, {"formula": "EuVO4", "space_group": "I4_1/amd", "share_of_atoms": 0.5, "formation_energy_eV_per_atom": -2.981, "structure_is_from": "the Materials Project"}], "energy_above_that_mixture_meV_per_atom": 2}, "measured": ["Measured on EuV2BiO8 (alloy, I41/amd): band gap 2.64 eV (diffuse reflectance)."], "structure": {"cell": {"a": 7.284, "c": 6.401}, "sites": [["Eu", "2a", 0, 0, 0], ["Bi", "2c", 0, 0.5, 0.25], ["V", "2b", 0, 0, 0.5], ["V", "2d", 0, 0.5, 0.75], ["O", "8i", 0.1799, 0, 0.6714], ["O", "8i", 0.3185, 0, 0.0798]], "relaxed_in": "r²SCAN", "before_relaxation": {"source": "a calculated one from the Materials Project", "space_group": "I-4m2", "cell": {"a": 7.365, "c": 6.5}, "sites": [["Eu", "2a", 0, 0, 0], ["Bi", "2c", 0, 0.5, 0.25], ["V", "2b", 0, 0, 0.5], ["V", "2d", 0, 0.5, 0.75], ["O", "8i", 0.1824, 0, 0.6708], ["O", "8i", 0.3174, 0, 0.0787]]}}, "notes_on_the_results": {"notes": ["Through its 8 O, Eu shares edges with 4 Bi and 2 V, and corners with 4 V. Through its 8 O, Bi shares edges with 4 Eu and 2 V, and corners with 4 V. Through its 4 O, V1 shares edges with 2 Eu, and corners with 4 Bi. Through its 4 O, V2 shares edges with 2 Bi, and corners with 4 Eu.", "The formation energy is relative to distorted bcc Eu (antiferromagnetic in r²SCAN), rhombohedral Bi, bcc V and O₂ molecules.", "Its Eu has a moment of about 6 μB, which marks it as trivalent, or nearly so. The real trivalent ion has no moment in its ground state, since its orbital moment, which is left out here, cancels its spin. r²SCAN also puts its one empty majority-spin 4f level at or just above the Fermi level, which closes any real gap or makes it far too narrow.", "The magnetic order is undecided, since the states that were compared may fill their orbitals differently.", "Spin–orbit coupling changes the gap by at most a third, and on average narrows the direct gaps by under a third of the least one, so the bands are taken not to be inverted by it."]}, "run_times": {"relaxation_and_ground_state": ["r²SCAN single point, 10 runs (12 atoms, spin-polarised): from 44 s (4×4×4 k-mesh) to 95 s (256 k-points, light settings) on 4 vCPUs (Intel Xeon), summing to 12 min.", "r²SCAN single point, 5 runs (spin-polarised): from 42 s (12 atoms, 8×8×8 k-mesh) to 4.8 min (24 atoms, 96 k-points, light settings) on 16 vCPUs, summing to 10 min.", "r²SCAN relaxation, 3 runs (12 atoms, spin-polarised): from 69 s (6×6×6 k-mesh, 6 steps) to 2.9 min (108 k-points, 14 steps) on 16 vCPUs (Intel Xeon), summing to 6.7 min.", "r²SCAN single point, 4 runs (24 atoms, spin-polarised): from 27 s (108 k-points, light settings) to 34 s (96 k-points, light settings) on 16 vCPUs (Intel Xeon), summing to 2.0 min.", "r²SCAN single point, 2 runs (12 atoms, 5×5×5 k-mesh, spin-polarised, light settings): 31 s each on 4 vCPUs (Intel Xeon).", "r²SCAN single point with band energies, 4 runs (24 atoms, spin-polarised): from 20 s (32 k-points, bands at 12 k-points) to 68 s (108 k-points, bands at 40 k-points) on 16 vCPUs (Intel Xeon), summing to 3.3 min.", "r²SCAN+SOC single point with band energies, 2 runs (24 atoms, 32 k-points): 4.9 min (bands at 12 k-points) and 18 min (with a search for the band edges over many further k-points) on 16 vCPUs (Intel Xeon).", "Together these used 13 vCPU-hours."]}}